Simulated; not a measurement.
{"formula": "Ba6Sb3O2", "space_group": "I4/mmm", "property": "relaxed structure and formation energy", "method": {"name": "r²SCAN+rVV10", "program": "dft"}, "notes": ["A learned potential took the relaxation's first steps, and DFT finished it. No distortion of lower symmetry was looked for, except any that an order of spins or orbitals brings, so the crystal may be unstable against one.", "The values with spin–orbit coupling rest on a further run, with no atom moved. All the others leave it out.", "The hull is built from a list of measured and predicted phases of these elements, in the same method. Most of those were relaxed by a learned potential and then loosely by DFT, which in a few left the potential's cell as it was.", "The states at the Fermi level are averaged over about 0.1 eV.", "A label such as Ba1 counts that element's sites, in the structure's order.", "The formation energy is relative to bcc Ba, rhombohedral Sb and O₂ molecules.", "Our list of phases has no other structure of this formula, so none was compared."], "values": {"formation_energy_eV_per_atom": -1.843, "energy_above_hull_meV_per_atom": 56, "cohesive_energy_eV_per_atom": 4.34, "band_gap_eV": 0.0, "states_at_fermi_level_per_eV_per_atom": 0.57, "unenhanced_sommerfeld_coefficient_mJ_per_K2_per_mol_of_atoms": 1.34, "density_g_per_cm3": 5.22, "volume_Å3_per_atom": 35.34, "magnetic_order": "none", "formation_energy_with_spin_orbit_eV_per_atom": -1.851, "band_gap_with_spin_orbit_eV": 0.0, "states_at_fermi_level_with_spin_orbit_per_eV_per_atom": 0.46, "dimensions_of_bonding": 3, "is_polar": false, "nearest_neighbours_Å": {"Ba–O": 2.52, "Ba–Sb": 3.55}, "neighbours": {"Ba1": "1 O at 2.52 Å and 5 Sb (1 at 3.64 and 4 at 3.78 Å)", "Ba2": "2 O at 2.70 Å (156° apart) and 4 Sb (2 at 3.55 and 2 at 3.63 Å)", "Sb1": "8 Ba at 3.55 Å [distorted cube]", "Sb2": "9 Ba (4 at 3.63, 1 at 3.64 and 4 at 3.78 Å)", "O": "5 Ba (1 at 2.52 and 4 at 2.70 Å) [OBa₅ square pyramid]"}, "shortest_distances_of_other_pairs_Å": {"Ba–Ba": 3.73}, "lowest_mixture_of_other_formulas": [{"formula": "Ba4Sb2O", "space_group": "I4mm", "share_of_atoms": 0.636, "formation_energy_eV_per_atom": -1.814, "structure_is_by_analogy": true}, {"formula": "Ba3Sb2O", "space_group": "Pbam", "share_of_atoms": 0.273, "formation_energy_eV_per_atom": -1.786, "structure_is_from": "the Materials Project"}, {"formula": "BaO", "space_group": "Fm-3m", "share_of_atoms": 0.091, "formation_energy_eV_per_atom": -2.831, "structure_is_from": "the Materials Project"}], "energy_above_that_mixture_meV_per_atom": 56}, "structure": {"cell": {"a": 5.273, "c": 27.961}, "sites": [["Ba", "4e", 0, 0, 0.3044], ["Ba", "8g", 0, 0.5, 0.0852], ["Sb", "2a", 0, 0, 0], ["Sb", "4e", 0, 0, 0.1744], ["O", "4e", 0, 0, 0.3947]], "relaxed_in": "r²SCAN+rVV10", "before_relaxation": {"source": "a calculated one from the Alexandria database", "space_group": "I4/mmm", "cell": {"a": 5.364, "c": 28.207}, "sites": [["Ba", "4e", 0, 0, 0.3044], ["Ba", "8g", 0, 0.5, 0.0851], ["Sb", "2a", 0, 0, 0], ["Sb", "4e", 0, 0, 0.1739], ["O", "4e", 0, 0, 0.395]]}}, "notes_on_the_results": {"notes": ["The relaxed crystal is itself among the listed phases, one from Alexandria.", "No lower state came from starting with parallel or opposed spins."], "on_the_method": {"known_error": "On compounds with a large volume per atom in our tests, it missed measured formation enthalpies by 0.06 eV per atom and volumes by 1.7% on average. Its competing phases and elements may have used any of our builds. Put on one zero, their energies agreed within 0.13 meV per atom in nine of ten, but about one magnetic run in fifty ended in another state."}}, "run_times": {"relaxation_and_ground_state": ["The learned potential PET-MAD, first guess at the structure, which DFT may not use (11 atoms): 10 s on 4 vCPUs (Intel Xeon).", "r²SCAN+rVV10 single point, 2 runs (11 atoms): 10 s (128 k-points, light settings) and 12 s (25 k-points, spin-polarised) on 4 vCPUs (AMD EPYC).", "r²SCAN+rVV10 single point, 7 runs (spin-polarised, light settings): from 6 s (11 atoms, 128 k-points) to 18 s (22 atoms, 64 k-points) on 16 vCPUs (AMD EPYC), summing to 85 s.", "r²SCAN+rVV10 relaxation, 2 runs (11 atoms): 13 s (100 k-points, 6 steps) and 13 s (256 k-points, 4 steps) on 16 vCPUs (AMD EPYC).", "r²SCAN+rVV10 single point with band energies (11 atoms, 128 k-points, bands at 91 k-points): 16 s on 16 vCPUs (AMD EPYC).", "r²SCAN+rVV10 single point with density of states (11 atoms, 64 k-points, 512-point k-mesh for the density of states): 11 s on 16 vCPUs (AMD EPYC).", "r²SCAN+rVV10+SOC single point with density of states (11 atoms, 64 k-points, 512-point k-mesh for the density of states): 34 s on 16 vCPUs (AMD EPYC).", "Together these used 48 vCPU-minutes."]}}